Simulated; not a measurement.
{"material": "amorphous Hf₄₄La₃₇Al₁₉ oxide", "family": "amorphous high-κ oxides", "design": {"base": "Hf", "second": "Al", "second_percent": 19, "third": "La", "third_percent": 37, "fourth": null, "fourth_percent": 0, "nitrogen": 0}, "nominal_atomic_percent": {"Al": 6.99, "Hf": 16.18, "La": 13.6, "O": 63.24}, "method": "One cell of this glass, which learned potentials quenched from the melt and DFT then relaxed. One cell's values scatter about the glass's. Springs kept the hot anions from pairing. So fast a quench leaves more disorder than a real glass has, and the composition may really crystallise or unmix. VASP then calculated the cells in r²SCAN+rVV10 at one k-point, without spin. A cell counts as relaxed if no force is over 0.15 eV/Å. A learned potential proposes how the ions follow a strain or a field, and directions in which it slides are pinned. That can leave one cell's modulus a fifth too high. The moduli are Voigt's averages, an upper bound. Neighbours are counted within 1.32 times the cation's usual distance to its three nearest anions, and their means are over the cations. The mean bond length averages each kind of bond's median. The formation energy is from the elements' crystals and molecules, whose runs had their own cutoff and k-meshes, with no correction. The electrons' responses are plain r²SCAN's. The spectrum is of independent electrons on a finer mesh, with the empty bands raised by HSE06's shift. Tauc's line is fitted where α is 30,000 to 200,000 per cm, and no gap is given where it ends well below the cells' lowest transitions. The index is at 633 nm, from ε∞ in a finite field, with that spectrum's dispersion.", "check_against_measurements": {"summary": "Against measurements on dense films and bulk glasses of oxides and oxynitrides, this method's mean error, and its root-mean-square error in a change, were: density 1% low and 5% (45 cases); Young's modulus 18% low and 21% (29 cases); index 1% high and 3% (34 cases); dielectric constant κ 3% low and 37% (76 cases); Tauc gap 13% low and 23% (31 cases, and 1 with no value). Over amorphous materials of all sorts, they were 1% high and 2% for 50 bond lengths, and 1% high and 13% for 53 coordination numbers. No formation energy or thermal conductivity was compared.", "properties": {"density": {"bar": "met", "least_change_taken_as_resolved": "12%"}, "Young's modulus": {"bar": "missed, with an error in a change of 21% (23% among films), against a bar of 11% and 64% for predicting no change", "least_change_taken_as_resolved": "26%"}, "refractive index": {"bar": "missed, with an error in a change of 4.1% among films, against a bar of 3.5% and 19% for predicting no change", "least_change_taken_as_resolved": "7%"}, "dielectric constant κ": {"bar": "missed, with an error in a change of 37% (45% among films), against a bar of 15% and 90% for predicting no change", "least_change_taken_as_resolved": "57%"}, "Tauc gap": {"bar": "missed, with an error in a change of 23%, against a bar of 9% and 39% for predicting no change", "least_change_taken_as_resolved": "26%"}, "mean bond length": {"bar": "missed, with an error in a change of 2.7% among films, against a bar of 2% and 22% for predicting no change", "least_change_taken_as_resolved": "4%"}, "mean coordination number": {"bar": "missed, with an error in a change of 13% (15% among films), against a bar of 10% and 69% for predicting no change", "least_change_taken_as_resolved": "17%"}}}, "known_limit": "In the comparison with measurements, five of nine films with much La or Zr had a calculated κ of 1.6 to 1.8 times the measured one, though two of LaLuO₃ had a third too little. So a rise in κ that comes from adding either may not be real.", "atoms_in_the_cell": {"Al": 7, "Hf": 16, "La": 13, "O": 62}, "density_g_per_cm3": 7.251, "youngs_modulus_gpa": 118.375, "mean_coordination": 6.167, "mean_bond_length_angstrom": 2.22, "formation_energy_ev_per_atom": -3.666, "static_dielectric_constant": 18.959, "refractive_index": 2.01, "tauc_gap_ev": 5.409, "bulk_modulus_gpa": 114.226, "shear_modulus_gpa": 44.593, "electronic_dielectric_constant": 3.931, "hse06_gap_between_levels_at_gamma_ev": 5.314, "failures": [], "structure_from_the_learned_potential": {"cubic_cell_side_angstrom": 11.051, "positions_angstrom": {"Al": [[9.931, 7.95, 0.119], [7.785, 4.296, 8.832], [2.051, 9.703, 5.386], [3.902, 7.5, 5.588], [4.372, 8.021, 10.685], [3.727, 4.218, 1.729], [5.46, 2.727, 7.185]], "Hf": [[5.405, 6.909, 2.916], [6.402, 4.018, 4.189], [10.564, 8.935, 3.0], [10.002, 10.859, 6.139], [1.443, 6.302, 0.412], [7.184, 1.474, 9.583], [10.831, 0.066, 0.669], [9.223, 10.205, 9.095], [3.825, 1.769, 4.019], [0.586, 5.145, 8.439], [9.731, 5.585, 2.313], [3.926, 4.365, 9.381], [9.354, 7.096, 8.252], [5.534, 6.587, 8.171], [3.038, 4.394, 6.04], [6.866, 0.748, 4.729]], "La": [[3.781, 0.925, 10.916], [1.689, 8.953, 8.69], [6.93, 9.674, 1.167], [9.142, 3.149, 6.16], [6.873, 5.545, 0.389], [5.164, 10.31, 7.461], [0.599, 2.611, 3.423], [7.797, 2.111, 1.83], [1.606, 1.474, 7.385], [0.307, 6.51, 5.276], [10.402, 2.949, 10.515], [7.721, 8.049, 5.125], [3.007, 9.621, 2.424]], "O": [[9.708, 7.172, 3.627], [8.712, 8.342, 9.846], [0.357, 7.044, 7.568], [5.008, 8.338, 9.016], [2.587, 7.857, 10.695], [10.328, 0.477, 8.073], [2.87, 5.745, 1.623], [6.403, 10.022, 5.509], [8.043, 2.648, 4.19], [10.936, 9.629, 10.23], [2.973, 10.898, 8.623], [9.449, 9.417, 1.316], [9.557, 9.742, 4.507], [1.165, 1.174, 10.899], [3.658, 3.137, 7.657], [6.528, 6.025, 4.327], [6.697, 3.659, 6.198], [10.186, 1.762, 1.709], [2.324, 2.55, 5.296], [0.034, 4.719, 1.042], [1.024, 4.594, 6.57], [5.485, 7.497, 0.96], [5.744, 2.143, 3.381], [3.8, 5.673, 7.615], [0.207, 7.515, 1.491], [9.019, 6.484, 6.386], [8.281, 0.862, 6.132], [5.152, 1.385, 5.872], [9.05, 0.735, 10.579], [4.018, 3.433, 0.108], [4.767, 6.06, 10.079], [8.047, 4.532, 2.316], [8.224, 2.676, 8.251], [5.5, 7.487, 6.402], [10.609, 4.58, 3.944], [8.792, 6.696, 0.854], [6.266, 1.08, 0.265], [7.867, 3.559, 10.555], [4.479, 3.869, 4.807], [0.911, 10.251, 6.556], [7.397, 0.071, 2.891], [6.859, 8.251, 2.959], [5.333, 4.839, 2.278], [10.899, 6.822, 9.985], [4.423, 9.73, 0.357], [2.83, 3.091, 2.728], [0.772, 10.411, 2.234], [7.462, 6.127, 8.795], [7.264, 10.642, 8.925], [5.5, 1.498, 8.531], [3.71, 0.661, 2.204], [4.155, 8.051, 3.902], [9.63, 4.896, 8.606], [3.094, 8.776, 6.475], [10.82, 1.549, 5.454], [1.218, 8.65, 4.206], [2.778, 6.197, 5.203], [0.663, 3.115, 8.722], [2.951, 10.945, 4.562], [2.046, 5.127, 9.83], [9.3, 9.08, 7.361], [5.903, 4.138, 8.645]]}}, "structure_relaxed_by_dft": {"cubic_cell_side_angstrom": 11.019, "positions_angstrom": {"Al": [[9.908, 7.95, 0.119], [7.767, 4.304, 8.805], [2.046, 9.657, 5.378], [3.914, 7.481, 5.582], [4.34, 7.983, 10.647], [3.699, 4.208, 1.723], [5.439, 2.723, 7.149]], "Hf": [[5.345, 6.875, 2.915], [6.41, 4.008, 4.164], [10.527, 8.916, 3.003], [9.967, 10.809, 6.126], [1.423, 6.28, 0.422], [7.172, 1.471, 9.547], [10.799, 0.06, 0.672], [9.199, 10.183, 9.07], [3.826, 1.754, 4.013], [0.594, 5.145, 8.402], [9.686, 5.569, 2.311], [3.896, 4.358, 9.345], [9.332, 7.087, 8.249], [5.517, 6.555, 8.158], [3.022, 4.377, 6.005], [6.872, 0.756, 4.717]], "La": [[3.791, 0.92, 10.853], [1.721, 8.924, 8.663], [6.902, 9.61, 1.15], [9.162, 3.139, 6.145], [6.839, 5.535, 0.391], [5.167, 10.269, 7.432], [0.596, 2.573, 3.402], [7.771, 2.091, 1.816], [1.602, 1.452, 7.338], [0.314, 6.488, 5.252], [10.39, 2.933, 10.455], [7.694, 8.002, 5.11], [2.992, 9.606, 2.405]], "O": [[9.67, 7.148, 3.617], [8.664, 8.338, 9.835], [0.37, 7.04, 7.541], [4.973, 8.322, 8.99], [2.559, 7.841, 10.686], [10.313, 0.493, 8.058], [2.849, 5.745, 1.656], [6.412, 9.995, 5.49], [8.062, 2.636, 4.169], [10.896, 9.563, 10.213], [2.981, 10.88, 8.586], [9.42, 9.402, 1.315], [9.503, 9.715, 4.497], [1.192, 1.122, 10.854], [3.648, 3.136, 7.623], [6.432, 6.012, 4.353], [6.7, 3.624, 6.171], [10.16, 1.769, 1.67], [2.31, 2.538, 5.262], [0.017, 4.707, 1.016], [1.005, 4.576, 6.529], [5.434, 7.478, 0.962], [5.757, 2.134, 3.374], [3.768, 5.671, 7.581], [0.198, 7.508, 1.49], [9.012, 6.441, 6.377], [8.27, 0.866, 6.141], [5.144, 1.369, 5.858], [9.026, 0.728, 10.542], [3.993, 3.433, 0.106], [4.728, 6.059, 10.054], [7.983, 4.536, 2.341], [8.202, 2.68, 8.233], [5.505, 7.489, 6.406], [10.585, 4.561, 3.92], [8.759, 6.692, 0.85], [6.253, 1.055, 0.259], [7.832, 3.55, 10.531], [4.483, 3.828, 4.802], [0.898, 10.192, 6.548], [7.384, 0.057, 2.879], [6.834, 8.18, 2.936], [5.302, 4.817, 2.269], [10.851, 6.798, 9.954], [4.383, 9.702, 0.343], [2.817, 3.075, 2.719], [0.754, 10.419, 2.269], [7.456, 6.132, 8.808], [7.242, 10.611, 8.866], [5.476, 1.526, 8.522], [3.729, 0.655, 2.214], [4.135, 8.065, 3.903], [9.612, 4.869, 8.571], [3.089, 8.741, 6.474], [10.802, 1.516, 5.424], [1.206, 8.612, 4.2], [2.801, 6.176, 5.165], [0.707, 3.114, 8.688], [2.936, 10.92, 4.581], [2.041, 5.137, 9.803], [9.27, 9.048, 7.337], [5.881, 4.191, 8.587]]}}, "run_times": ["melt and quench on the learned potential PET-MAD-S 1.6 (with VASP's single points, to correct its pressure), 6 runs (98 to 103 atoms): 3,950 to 6,711 s each on 4 vCPUs (AMD EPYC, Intel Xeon).", "r²SCAN+rVV10 relaxation in VASP, 6 runs (98 to 103 atoms): 495 to 1,494 s each on 16 vCPUs (AMD EPYC, Intel Xeon).", "r²SCAN response to a field in VASP, 4 runs (98 atoms): 2,102 to 3,294 s each on 16 vCPUs (AMD EPYC).", "r²SCAN+rVV10 force constants in VASP, 4 runs (98 atoms): 948 to 1,535 s each on 16 vCPUs (AMD EPYC, Intel Xeon).", "r²SCAN+rVV10 elastic constants in VASP, 6 runs (98 to 103 atoms): 1,423 to 3,189 s each on 16 vCPUs (AMD EPYC, Intel Xeon).", "HSE06 levels in VASP, 4 runs (98 atoms): 256 to 419 s each on 16 vCPUs (AMD EPYC, Intel Xeon).", "r²SCAN optical spectrum in VASP, 4 runs (98 atoms): 607 to 1,247 s each on 16 vCPUs (AMD EPYC, Intel Xeon)."]}